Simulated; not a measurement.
{"title": "Co-reactant's ligand exchange, on α-cristobalite SiO₂(101) with 4.9 single silanols per nm²: first AlMe₃ monomer binds at O–H and loses Me as CH₄; and in this step NH₃ replaces the grafted group's Me with NH₂, releasing CH₄", "sort": "co-reactant's ligand exchange", "process": "Steps of this sort occur in a co-reactant's half-cycle of atomic layer deposition. These molecules and this surface are one of many combinations that were calculated for comparison, and need not be a working process.", "equation": "O–AlMe₂* + NH₃ → O–AlMe(NH₂)* + CH₄", "notation": "A star marks what is bound to the surface. The atoms before a grafted atom count the surface's hydrogens that its ligands have taken, and it may be bonded to more. Me is methyl.", "surface": "α-cristobalite SiO₂(101) with 4.9 single silanols per nm², carrying the product of O–H* + AlMe₃ → O–AlMe₂* + CH₄. Its Al atom is bonded to one O and one OH of the face's own", "molecules": ["AlMe₃, trimethylaluminium (TMA)", "NH₃, ammonia", "CH₄, methane"], "series": [{"series": "on several surfaces: first AlMe₃ monomer binds at X–H and loses Me as CH₄; and in this step NH₃ replaces the grafted group's Me with NH₂, releasing CH₄", "what_changes": "the surface", "here": "α-cristobalite SiO₂(101) with 4.9 single silanols per nm²"}, {"series": "on α-cristobalite SiO₂(101) with 4.9 single silanols per nm²: first MMe₃ binds at O–H and loses Me as CH₄; and in this step NH₃ replaces the grafted group's Me with NH₂, releasing CH₄", "what_changes": "the central atom M", "here": "Al"}, {"series": "on α-cristobalite SiO₂(101) with 4.9 single silanols per nm²: first AlL₃ binds at O–H and loses L as HL; and in this step NH₃ replaces the grafted group's L with NH₂, releasing HL", "what_changes": "the ligand L", "here": "Me"}, {"series": "on α-cristobalite SiO₂(101) with 4.9 single silanols per nm²: first a precursor of Al binds at O–H and loses Me as CH₄; and in this step NH₃ replaces the grafted group's Me with NH₂, releasing CH₄", "what_changes": "the rest of the precursor", "here": "AlMe₃ monomer"}, {"series": "on α-cristobalite SiO₂(101) with 4.9 single silanols per nm²: first AlMe₃ monomer binds at O–H and loses Me as CH₄; and in this step HY replaces the grafted group's Me with Y, releasing CH₄", "what_changes": "the molecule HY", "here": "NH₃"}], "method": {"slab": "The slab was cut from the bulk crystal, with two sheets of tetrahedra. Its lowest layers are held at the bulk's places, and their cut bonds are capped with H. Its top was annealed with the learned potential PET-MAD-S 1.6, and r²SCAN+rVV10 then chose among several forms. The cell has r²SCAN+rVV10's own lattice constants. For this record DFT relaxed all but the 40 held atoms of the slab's 120 (AlSi₃₂C₂H₂₁O₆₄), in a periodic cell of 12.86 by 12.86 Å at 99° (1.63 nm²) that is 25 Å high.", "dft": "Plane-wave PAW DFT in our DFT code, with a cutoff of 540 eV (around which the plane waves fade out), the Γ point alone, Gaussian smearing of 0.01 eV and a dipole correction. Each gas is one molecule in a box, at the same cutoff. Structures were converged on r²SCAN+rVV10's own forces, to 0.03 eV/Å unless a doubt says otherwise, by our optimiser, in which a learned potential only chooses the next point. Each energy is then a single point with a search for lower electronic states, magnetic ones included. The values in HSE06-D3(BJ), rev-vdW-DF2, RPBE and ωB97M-V are such single points on r²SCAN+rVV10's structures, and not those methods' own minima or saddles. RPBE has no dispersion term, so can put a state that dispersion binds, as it does a large adsorbed molecule, far too high. The values on a finer k-mesh are single points on the same structures. VASP 6.6.1 repeated r²SCAN+rVV10's single points, with its own PAW datasets and a cutoff of 600 eV.", "search": "Paths were searched with the potential PET-MAD (PET-MAD-S 1.6, learned from r²SCAN without spin), with D3(BJ) added. From 6 choices of reacting atoms it relaxed 213 poses with the bonds half made, tried to climb from 32 of them to saddles, and drove the bonds from 20 other starts, and found 42 paths, repeats included. The choices were of these sorts: at the grafted Al, with the molecule's hydrogen going straight to the Me; at the grafted Al, with the molecule's proton passed on by an OH bonded to one Si; at the grafted Al, with the molecule's proton passed on by an OH bonded to one Al and one Si. A second learned potential made 147 further searches for saddles and relaxed 200 poses of the adsorbed gas. The path that is given began as the second potential's proposal. 7 of the lowest paths were then tried in DFT. The record gives one that runs downhill from the gas if there is one, and otherwise the lowest, preferring those without side reactions. Each saddle has a negative curvature in DFT, and was followed down on both sides. A lower path, or another reaction altogether, may exist. Any barrier between the gas and the path's start wasn't searched for in DFT.", "clusters": "A value “on a cluster” is the slab's in ωB97M-V, plus the named method's less ωB97M-V's on C2H18AlNO3Si2, which is cut from each structure around the reacting atoms, with H on its 7 cut bonds. A gas is its own cluster. Those runs are our DFT code's, all-electron and scalar-relativistic, with the functionals in x2c-TZVPPall with added diffuse functions, and with no counterpoise correction. CCSD(T) is on restricted Hartree–Fock orbitals, with a frozen core and frozen natural orbitals, in x2c-TZVPPall, and MP2 adds the step to x2c-QZVPPall with diffuse functions, without extrapolating. Whatever the cluster leaves out, such as most of a molecule's binding by dispersion, stays the hybrid's. As a test of the cut, the change from r²SCAN+rVV10 to ωB97M-V in the barrier differs by 0.02 eV between cluster and slab, or 2% of that value.", "zero_point_terms": "They are harmonic, from the vibrations of 19 atoms at and around the reacting bonds, with all the others held. Each is for r²SCAN+rVV10's own states, and needn't suit a method whose value is between others.", "warnings": "The optimiser's points go through the program's interface for dynamics, which can warn of a trajectory's energy whenever the search jumps to an unrelated structure. A real change of electronic state at a given structure shows against its single point, and is then listed as a doubt."}, "known_errors": ["This sort of step missed our check against measurements. Against 4 measured apparent activation energies, of silanes with silica's OH and of water with Al–CH₃, with zero-point terms added, r²SCAN+rVV10 was off by 0.27 eV on average (31% of their mean size), and too low in 2. On the same structures the error was 0.26 eV (30%) in HSE06-D3(BJ), 0.28 eV (33%) in rev-vdW-DF2, 0.48 eV (56%) in RPBE. Of 5 differences over 0.3 eV between those cases, r²SCAN+rVV10 had the right sign in 3, and was off by 0.45 eV (55%) on average. One reference was measured in supercritical CO₂, and one is our slope through two measured rates. No barrier of a metal precursor, or on a nitride, was checked. As a rough test of energies, one molecule's ligand exchanges in r²SCAN+rVV10 released this share of a whole cycle's measured heat, which includes the film's condensation: 72% for Al₂O₃.", "In 97 random steps of this kind, searched with one potential, a second search with twice the tries found a path more than 0.1 eV lower, or one with no barrier, in 16, where barriers averaged 0.9 eV. Three slower ones hadn't ended, and neither search can find a mechanism that wasn't among its routes.", "On our structures, mostly of non-metals, VASP's single points repeated 133 of r²SCAN+rVV10's barriers to 0.008 eV on average (1% of their mean size), and 159 reaction energies to 0.012 eV (1%). A finer k-mesh moved such values by under 0.01 eV on average (under 1%), and by 0.17 eV at most.", "Energies are electronic ones, extrapolated to no smearing, with no zero-point, thermal or entropy terms and no spin–orbit coupling. They hold for this slab and coverage, and the slab's size wasn't varied for this case."], "doubts": ["Some of these results are doubtful; see the notes after them."], "reacting_bonds": {"site_and_mechanism": "at the grafted Al, with the molecule's proton passed on by an OH bonded to one Si", "bonds_to_form": ["Al112–N121", "H122–O106", "H109–C113"], "bonds_to_break": ["N121–H122", "O106–H109", "Al112–C113"]}, "outcome": "One saddle was found on the path.", "values": [{"quantity": "barrier", "definition": "The energy of the saddle less that of the adsorbed complex. The path itself starts 0.08 eV above the latter, and no barrier between those two was calculated.", "eV": {"r²SCAN+rVV10": 0.84, "CCSD(T) on a cluster": 1.08, "HSE06-D3(BJ)": 0.94, "rev-vdW-DF2": 0.83, "RPBE": 1.0, "ωB97M-V": 1.04, "r²SCAN+rVV10 on a finer k-mesh": 0.84, "r²SCAN+rVV10 in VASP": 0.83}, "agreement": "The slab's 4 methods with dispersion span 0.21 eV, or 25% of r²SCAN+rVV10's value.", "zero_point_term_to_add_eV": {"r²SCAN+rVV10": -0.08}}, {"quantity": "saddle's energy from the gas", "definition": "The energy of the saddle less that of the reactants apart. It's negative where the saddle lies below the gas's level.", "eV": {"r²SCAN+rVV10": -0.16, "CCSD(T) on a cluster": 0.1, "HSE06-D3(BJ)": -0.1, "rev-vdW-DF2": -0.14, "RPBE": 0.18, "ωB97M-V": 0.08, "r²SCAN+rVV10 on a finer k-mesh": -0.16, "r²SCAN+rVV10 in VASP": -0.17}, "agreement": "The slab's 4 methods with dispersion disagree on the sign, and span 0.24 eV, or 150% of r²SCAN+rVV10's value. RPBE, without dispersion, has the opposite sign to r²SCAN+rVV10. CCSD(T) on a cluster has the opposite sign to r²SCAN+rVV10.", "zero_point_term_to_add_eV": {"r²SCAN+rVV10": 0.01}}, {"quantity": "reverse barrier", "definition": "The energy of the saddle less that of the path's end.", "eV": {"r²SCAN+rVV10": 0.45, "CCSD(T) on a cluster": 0.63, "HSE06-D3(BJ)": 0.49, "rev-vdW-DF2": 0.45, "RPBE": 0.64, "ωB97M-V": 0.64, "r²SCAN+rVV10 on a finer k-mesh": 0.45, "r²SCAN+rVV10 in VASP": 0.44}, "agreement": "The slab's 4 methods with dispersion span 0.19 eV, or 42% of r²SCAN+rVV10's value.", "zero_point_term_to_add_eV": {"r²SCAN+rVV10": -0.04}}, {"quantity": "adsorption energy", "definition": "The energy of the adsorbed complex less that of the reactants apart. It's negative where the gas binds. The value includes a change of the surface's own, in which O105–Al112 parted. Only places near the reacting sites were searched.", "eV": {"r²SCAN+rVV10": -0.99, "CCSD(T) on a cluster": -0.98, "HSE06-D3(BJ)": -1.05, "rev-vdW-DF2": -0.97, "RPBE": -0.82, "ωB97M-V": -0.96, "r²SCAN+rVV10 on a finer k-mesh": -0.99, "r²SCAN+rVV10 in VASP": -1.0}, "agreement": "The slab's 4 methods with dispersion agree on the sign, and span 0.09 eV, or 9% of r²SCAN+rVV10's value. RPBE, without dispersion, has the same sign as r²SCAN+rVV10.", "zero_point_term_to_add_eV": {"r²SCAN+rVV10": 0.09}}, {"quantity": "reaction energy", "definition": "The energy of the products apart less that of the reactants apart. It's negative where the step releases energy. The surface after was relaxed from this path's end, and may not be in its lowest form.", "eV": null, "withheld_because": ["The surface after the step isn't the equation's product, since N121–H122 formed, and H122–O106 parted again as it relaxed."]}, {"quantity": "reaction energy to the lowest product found", "definition": "The same equation's energy, to the lowest product of a separate search over sites and conformers, which a learned potential proposed and DFT relaxed. No path to that product was calculated. This case's series take this value. Its route or site, before it relaxed: at the grafted Al, with the molecule's proton passed on by an OH bonded to one Al and one Si. In it O105 is bonded to H122, Si81 and Al112; Al112 is bonded to O98, N121, C113 and O105; N121 is bonded to H124, H123 and Al112; H122 is bonded to O105.", "eV": {"r²SCAN+rVV10": -1.23, "HSE06-D3(BJ)": -1.17, "rev-vdW-DF2": -1.23, "RPBE": -1.17, "ωB97M-V": -1.14, "r²SCAN+rVV10 on a finer k-mesh": -1.23, "r²SCAN+rVV10 in VASP": -1.24}, "agreement": "The slab's 4 methods with dispersion agree on the sign, and span 0.09 eV, or 7% of r²SCAN+rVV10's value. RPBE, without dispersion, has the same sign as r²SCAN+rVV10."}, {"quantity": "reaction energy before anything leaves", "definition": "The energy of the path's end less that of the reactants apart.", "eV": {"r²SCAN+rVV10": -0.6, "CCSD(T) on a cluster": -0.53, "HSE06-D3(BJ)": -0.6, "rev-vdW-DF2": -0.59, "RPBE": -0.46, "ωB97M-V": -0.56, "r²SCAN+rVV10 on a finer k-mesh": -0.6, "r²SCAN+rVV10 in VASP": -0.6}, "agreement": "The slab's 4 methods with dispersion agree on the sign, and span 0.04 eV, or 7% of r²SCAN+rVV10's value. RPBE, without dispersion, has the same sign as r²SCAN+rVV10.", "zero_point_term_to_add_eV": {"r²SCAN+rVV10": 0.06}}, {"quantity": "desorption energy of what leaves", "definition": "The energy of the products apart less that of the path's end. It includes the surface's relaxation afterwards, and no barrier to it was searched for.", "eV": null, "withheld_because": ["The surface after the step isn't the equation's product, since N121–H122 formed, and H122–O106 parted again as it relaxed."]}], "rate_constants": {"about": "log₁₀ of rates in s⁻¹ over one saddle at one site, by harmonic transition-state theory. Each takes its method's energies, and r²SCAN+rVV10's quantum vibrations of the atoms that the zero-point terms cover, with those under 50 cm⁻¹ raised to that. The spread is that of the methods with dispersion. It isn't the whole error, since tunnelling, other paths, anharmonic motion and the other atoms' entropy are left out. None is given where a barrier is too low for the theory, or from a molecule that the method binds by under 3kT. They haven't been checked against measurements, and aren't rates of growth or etching.", "tables": [{"of": "From the gas over the saddle. It's for a free site and an ideal gas at 1 Torr, and holds while adsorbed molecules mostly desorb again. None is given where they would mostly fill the site.", "rates": [{"celsius": 300, "log10_per_second": {"r²SCAN+rVV10": 3.6, "CCSD(T) on a cluster": 1.4, "HSE06-D3(BJ)": 3.2, "rev-vdW-DF2": 3.5, "RPBE": 0.7, "ωB97M-V": 1.6}, "spread_in_decades": 2.2}, {"celsius": 400, "log10_per_second": {"r²SCAN+rVV10": 3.5, "CCSD(T) on a cluster": 1.5, "HSE06-D3(BJ)": 3.1, "rev-vdW-DF2": 3.3, "RPBE": 1.0, "ωB97M-V": 1.7}, "spread_in_decades": 2.0}]}, {"of": "From the adsorbed complex over the saddle. The molecule can desorb instead, so this doesn't rank gases by how readily they react.", "rates": [{"celsius": 100, "log10_per_second": {"r²SCAN+rVV10": 1.4, "CCSD(T) on a cluster": -1.9, "HSE06-D3(BJ)": 0.0, "rev-vdW-DF2": 1.5, "RPBE": -0.8, "ωB97M-V": -1.3}, "spread_in_decades": 3.4}, {"celsius": 200, "log10_per_second": {"r²SCAN+rVV10": 3.5, "CCSD(T) on a cluster": 0.9, "HSE06-D3(BJ)": 2.4, "rev-vdW-DF2": 3.6, "RPBE": 1.8, "ωB97M-V": 1.4}, "spread_in_decades": 2.7}, {"celsius": 300, "log10_per_second": {"r²SCAN+rVV10": 4.9, "CCSD(T) on a cluster": 2.7, "HSE06-D3(BJ)": 4.0, "rev-vdW-DF2": 5.0, "RPBE": 3.5, "ωB97M-V": 3.1}, "spread_in_decades": 2.3}, {"celsius": 400, "log10_per_second": {"r²SCAN+rVV10": 5.8, "CCSD(T) on a cluster": 4.0, "HSE06-D3(BJ)": 5.0, "rev-vdW-DF2": 5.9, "RPBE": 4.6, "ωB97M-V": 4.3}, "spread_in_decades": 1.9}]}]}, "states": {"about": "All of these are r²SCAN+rVV10's, unless a key names another method. An atom's number is its place in the cell, and a bonded neighbour is any atom within about 1.3 times the sum of the covalent radii, which at a saddle can be a mere contact. Energies count from the surface before the step, with any arriving gas far away. An imaginary wavenumber is from DFT's curvature along a direction that the optimiser's model gave, so its size is a lower limit. Stiff vibrations are the harmonic ones above 1300 cm⁻¹, of the atoms around the reacting bonds alone. A slab's gap and edges are those of the whole thin slab at its k-points, surface states and underside included, so they aren't the material's own. Where a molecule has no bound empty level, its LUMO is a state of its box. The dipole is the whole cell's, and is positive where its positive end is on top.", "in_order": [{"state": "the surface before the step", "is": "a minimum", "lengths_Å": {"H109–C113": 2.29, "O106–H109": 0.96, "Al112–C113": 1.96}, "bonded_neighbours_Å": {"O106": "H109 0.96, Si82 1.62", "H109": "O106 0.96", "Al112": "O98 1.75, O105 2.00, C113 1.96, C117 1.96", "C113": "H114 1.09, H115 1.10, H116 1.10, Al112 1.96"}, "bader_charges_e": {"O106": -1.46, "H109": 0.63, "Al112": 2.47, "C113": -0.73}, "gap_eV": {"r²SCAN+rVV10": 5.1, "HSE06-D3(BJ)": 5.94}, "band_edges_from_the_vacuum_eV": {"r²SCAN+rVV10": {"highest_filled": -6.66, "lowest_empty": -1.56}, "HSE06-D3(BJ)": {"highest_filled": -7.3, "lowest_empty": -1.36}}, "dipole_e_Å": -0.07}, {"state": "the arriving gas", "is": "a molecule of NH₃", "lengths_Å": {"N121–H122": 1.01}, "stiff_vibrations_per_cm": [1670, 1671, 3475, 3592, 3594], "bonded_neighbours_Å": {"N121": "H124 1.01, H122 1.01, H123 1.01", "H122": "N121 1.01"}, "bader_charges_e": {"N121": -1.05, "H122": 0.35}, "homo_lumo_gap_eV": {"r²SCAN+rVV10": 6.23, "HSE06-D3(BJ)": 6.76}}, {"state": "the adsorbed complex", "is": "a minimum off the path, the lowest that was found with the gas whole, which may lie at another site", "energy_eV": -0.99, "lengths_Å": {"N121–H122": 1.03, "N121–Al112": 2.01, "H122–Al112": 2.54}, "bonded_neighbours_Å": {"Al112": "O98 1.77, C117 1.96, C113 1.96, N121 2.01", "N121": "H123 1.02, H124 1.02, H122 1.03, Al112 2.01", "H122": "N121 1.03"}, "bader_charges_e": {"Al112": 2.46, "N121": -1.27, "H122": 0.46, "sum over the atoms from the gas": 0.01}, "gap_eV": {"r²SCAN+rVV10": 4.7, "HSE06-D3(BJ)": 5.44}, "dipole_e_Å": 0.22, "other_bonds_since_the_reactants": "O105–Al112 parted"}, {"state": "the path's start", "is": "a minimum", "energy_eV": -0.91, "lengths_Å": {"Al112–N121": 2.0, "H122–O106": 2.06, "H109–C113": 3.55, "N121–H122": 1.02, "O106–H109": 0.96, "Al112–C113": 1.96}, "other_bonds_since_the_reactants": "O105–Al112 parted"}, {"state": "the saddle", "is": "a saddle", "energy_eV": -0.16, "lengths_Å": {"Al112–N121": 1.95, "H122–O106": 1.71, "H109–C113": 1.29, "N121–H122": 1.05, "O106–H109": 1.36, "Al112–C113": 2.1}, "angles_deg": {"H122–N121–Al112": 103, "C113–Al112–N121": 107, "N121–H122–O106": 145, "H109–O106–H122": 85, "O106–H109–C113": 167, "Al112–C113–H109": 73}, "imaginary_wavenumber_per_cm": 744, "bonded_neighbours_Å": {"O106": "Si82 1.58", "H109": "C113 1.29", "Al112": "O98 1.71, C117 1.94, C113 2.10, N121 1.95", "C113": "H115 1.09, H116 1.09, H114 1.10, H109 1.29, Al112 2.10", "N121": "H124 1.01, H123 1.02, H122 1.05, Al112 1.95", "H122": "N121 1.05"}, "bader_charges_e": {"O106": -1.55, "H109": 0.41, "Al112": 2.49, "C113": -0.65, "N121": -1.34, "H122": 0.52}, "gap_eV": {"r²SCAN+rVV10": 5.41, "HSE06-D3(BJ)": 6.17}, "dipole_e_Å": 0.56, "other_bonds_since_the_reactants": "O105–Al112 parted"}, {"state": "the path's end", "is": "a minimum", "energy_eV": -0.6, "lengths_Å": {"Al112–N121": 1.8, "H122–O106": 1.0, "H109–C113": 1.1, "N121–H122": 1.75, "O106–H109": 2.88, "Al112–C113": 2.8}, "bonded_neighbours_Å": {"O106": "H122 1.00, Si82 1.59", "H109": "C113 1.10", "Al112": "O98 1.70, N121 1.80, C117 1.93", "C113": "H114 1.09, H116 1.09, H115 1.09, H109 1.10", "N121": "H124 1.01, H123 1.01, Al112 1.80", "H122": "O106 1.00"}, "bader_charges_e": {"O106": -1.52, "H109": -0.04, "Al112": 2.47, "C113": -0.02, "N121": -1.56, "H122": 0.64}, "gap_eV": {"r²SCAN+rVV10": 5.27, "HSE06-D3(BJ)": 6.06}, "dipole_e_Å": 0.4, "other_bonds_since_the_reactants": "O105–Al112 parted"}, {"state": "the surface after the step", "is": "a minimum", "lengths_Å": {"Al112–N121": 2.0, "H122–O106": 2.82, "N121–H122": 1.03}, "bonded_neighbours_Å": {"O106": "Si82 1.59, Al112 1.75", "Al112": "O106 1.75, O98 1.75, C117 1.94, N121 2.00", "N121": "H124 1.01, H123 1.02, H122 1.03, Al112 2.00", "H122": "N121 1.03"}, "bader_charges_e": {"O106": -1.69, "Al112": 2.52, "N121": -1.27, "H122": 0.47}, "gap_eV": {"r²SCAN+rVV10": 5.26, "HSE06-D3(BJ)": 6.0}, "band_edges_from_the_vacuum_eV": {"r²SCAN+rVV10": {"highest_filled": -6.48, "lowest_empty": -1.22}, "HSE06-D3(BJ)": {"highest_filled": -7.17, "lowest_empty": -1.17}}, "dipole_e_Å": 0.44, "other_bonds_since_the_reactants": "O106–Al112 formed, and O105–Al112 parted"}, {"state": "the leaving gas", "is": "a molecule of CH₄", "lengths_Å": {"H109–C113": 1.09}, "bonded_neighbours_Å": {"H109": "C113 1.09", "C113": "H114 1.09, H115 1.09, H116 1.09, H109 1.09"}, "bader_charges_e": {"H109": -0.01, "C113": 0.02}, "homo_lumo_gap_eV": {"r²SCAN+rVV10": 9.74, "HSE06-D3(BJ)": 10.18}}]}, "structures": {"about": "Positions in Å of the reacting groups and the atoms that hold them, with the vacuum along +z. The slab is periodic in its plane, so two bonded atoms may be printed a cell apart. The minima and saddles are r²SCAN+rVV10's.", "the path's start": "Si82 3.45 2.71 12.78; O98 3.53 -1.47 13.81; O106 3.27 2.06 14.27; H109 4.08 1.72 14.65; Al112 2.91 -1.69 15.44; C113 4.24 -1.12 16.77; H114 5.05 -1.85 16.87; H115 3.81 -1.02 17.78; H116 4.72 -0.17 16.54; C117 1.93 -3.39 15.63; N121 1.56 -0.21 15.41; H122 1.98 0.65 15.04; H123 0.77 -0.40 14.80; H124 1.17 0.03 16.32", "the saddle": "Si82 3.40 2.71 12.87; O98 3.40 -1.42 13.85; O106 3.16 2.06 14.29; H109 4.00 1.22 14.97; Al112 3.36 -0.74 15.41; C113 4.89 0.68 15.72; H114 5.49 -0.23 15.56; H115 4.76 0.85 16.79; H116 5.55 1.45 15.34; C117 3.50 -1.92 16.95; N121 1.66 0.22 15.43; H122 1.91 1.13 14.98; H123 0.97 -0.21 14.82; H124 1.22 0.39 16.32", "the path's end": "Si82 3.44 2.76 12.88; O98 3.32 -1.53 13.88; O106 3.36 2.26 14.39; H109 4.98 0.02 15.19; Al112 2.99 -1.07 15.48; C113 5.21 0.49 16.15; H114 5.82 -0.18 16.74; H115 4.32 0.81 16.70; H116 5.77 1.39 15.88; C117 3.48 -2.22 16.96; N121 1.84 0.31 15.57; H122 2.74 1.58 14.77; H123 1.06 0.39 14.92; H124 1.51 0.65 16.46"}, "notes_on_the_results": {"doubts": ["The products apart lie below the path's end, so the surface or the molecule has rearranged, and the desorption energy is no plain binding energy."]}, "run_times": ["search for the lowest product with the learned potential PET-MAD and D3(BJ), 2 runs (124 to 125 atoms): 386 to 637 s each on 16 vCPUs (AMD EPYC, Intel Xeon).", "first guesses at the step's saddles with the learned potential PET-MAD and D3(BJ), 2 runs (124 to 125 atoms): 370 to 595 s each on 16 vCPUs (AMD EPYC).", "relaxations with a learned potential, and not DFT, 3 runs (119 to 124 atoms): 28 to 54 s each on one shared H100.", "checks of the proposed structures with the learned potential PET-MAD and D3(BJ), 3 runs (124 to 125 atoms): 38 to 668 s each on 8 vCPUs (AMD EPYC, Intel Xeon).", "r²SCAN+rVV10 relaxation in our DFT code, with the learned potential PET-MAD choosing the steps, 17 runs (112 to 124 atoms): 32 to 278 s each on 16 vCPUs (AMD EPYC, AMD EPYC 9755, Intel Xeon, Intel Xeon 6975P-C).", "r²SCAN+rVV10 single point in our DFT code, with a search for lower electronic states, 22 runs (112 to 124 atoms): 43 to 147 s each on 16 vCPUs (AMD EPYC, AMD EPYC 9755, Intel Xeon).", "r²SCAN+rVV10 relaxation of a molecule in our DFT code, with the learned potential PET-MAD choosing the steps, 4 runs (4 to 13 atoms): 14 to 27 s each on 8 vCPUs (AMD EPYC, Intel Xeon).", "r²SCAN+rVV10 single point of a molecule in our DFT code, with a search for lower electronic states, 6 runs (4 to 13 atoms): 15 to 34 s each on 8 vCPUs (AMD EPYC, Intel Xeon).", "search for the step's paths with the learned potential PET-MAD and D3(BJ) (124 atoms): 5,293 s on 16 vCPUs (AMD EPYC).", "searches for saddles and their ends with a learned potential, and not DFT, 3 runs (124 atoms): 12 to 495 s each on one shared H100.", "r²SCAN+rVV10 search for saddles and their ends in our DFT code, with the learned potential PET-MAD choosing the steps (124 atoms): 2,471 s on 16 vCPUs (AMD EPYC 9755).", "rev-vdW-DF2 single point in our DFT code, with a search for lower electronic states, 2 runs (119 to 120 atoms): 40 to 221 s each on 16 vCPUs (AMD EPYC, Intel Xeon).", "RPBE single point in our DFT code, with a search for lower electronic states, 2 runs (119 to 120 atoms): 26 to 71 s each on 16 vCPUs (AMD EPYC, Intel Xeon).", "HSE06-D3(BJ) single point in our DFT code, with a search for lower electronic states (119 atoms): 200 s on 16 vCPUs (AMD EPYC).", "ωB97M-V single point in our DFT code, with a search for lower electronic states (119 atoms): 566 s on 16 vCPUs (AMD EPYC).", "rev-vdW-DF2 single point of a molecule in our DFT code, with a search for lower electronic states, 2 runs (4 to 5 atoms): 10 to 13 s each on 8 vCPUs (AMD EPYC).", "RPBE single point of a molecule in our DFT code, with a search for lower electronic states, 2 runs (4 to 5 atoms): 6 s each on 8 vCPUs (AMD EPYC).", "HSE06-D3(BJ) single point of a molecule in our DFT code, with a search for lower electronic states, 2 runs (4 to 5 atoms): 11 s each on 8 vCPUs (AMD EPYC).", "ωB97M-V single point of a molecule in our DFT code, with a search for lower electronic states, 2 runs (4 to 5 atoms): 31 to 32 s each on 8 vCPUs (AMD EPYC).", "HSE06-D3(BJ) single point in our DFT code, with a search for lower electronic states (120 atoms): 15 s on one H200.", "ωB97M-V single point in our DFT code, with a search for lower electronic states (120 atoms): 28 s on one H200.", "rev-vdW-DF2 single points on 4 structures in our DFT code, with a search for lower electronic states (124 atoms): 145 s on 16 vCPUs (AMD EPYC).", "RPBE single points on 4 structures in our DFT code, with a search for lower electronic states (124 atoms): 233 s on 16 vCPUs (Intel Xeon).", "HSE06-D3(BJ) single points on 4 structures in our DFT code, with a search for lower electronic states (124 atoms): 1,179 s on 16 vCPUs (Intel Xeon).", "ωB97M-V single points on 4 structures in our DFT code, with a search for lower electronic states (124 atoms): 4,168 s on 16 vCPUs (Intel Xeon).", "r²SCAN+rVV10 single points on 4 structures in our DFT code, with a search for lower electronic states (124 atoms): 967 s on 16 vCPUs (Intel Xeon).", "r²SCAN+rVV10 force constants by finite differences in our DFT code, 5 runs (119 to 124 atoms): 623 to 3,183 s each on 16 vCPUs (AMD EPYC, Intel Xeon).", "r²SCAN+rVV10 force constants by finite differences in our DFT code, 2 runs (4 to 5 atoms): 44 to 60 s each on 8 vCPUs (AMD EPYC).", "single points of a molecule or a capped cluster in HSE06-D3(BJ), ωB97M-V, r²SCAN+rVV10, in a triple-zeta basis, in our DFT code, 7 runs (4 to 27 atoms): 3 to 17 s each on 8 vCPUs (AMD EPYC).", "CCSD(T) of a molecule or a capped cluster in a triple-zeta basis, with MP2 in a quadruple-zeta one, in our DFT code, 5 runs (22 to 27 atoms): 76 to 423 s each on 16 vCPUs (AMD EPYC, Intel Xeon).", "CCSD(T) of a molecule or a capped cluster in a triple-zeta basis, with MP2 in a quadruple-zeta one, in our DFT code, 2 runs (4 to 5 atoms): 4 to 6 s each on 8 vCPUs (AMD EPYC)."]}